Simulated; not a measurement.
{"formula": "SrCa2BiN", "space_group": "P4/mmm", "property": "point defect", "of": {"defect": "Li on Ca's site"}, "method": {"name": "r²SCAN+rVV10 supercell at one k-point, searched from several starting structures in PBEsol, corrected for its size, and set against HSE06's band edges", "program": "VASP 6.6.1, with our DFT code for the band edges and the permittivity, and pydefect 0.10.1 for the correction", "known_error": "Twenty-four acceptors' levels were 0.26 eV from measured ones on average, and mostly too deep; formation energies were 0.5 eV off for Schottky and Frenkel pairs, nearly all in halides, and a like calculation of neutral oxygen vacancies was 0.8 eV off."}, "notes": ["N₂ is taken as no richer than at 1000 K and 1 bar, and all else is at 0 K.", "Only the nearest neighbours are listed, so longer bonds may be left out.", "The remaining notes are on the crystal's structure and ground state.", "The ground state's two gaps alone don't show whether spin–orbit coupling has inverted the bands.", "Without spin–orbit coupling, the gap in r²SCAN+rVV10 of a compound of Pb, Bi or Po can be far wider than the real one, as it is in PbTe and Bi₂Te₃.", "With spin–orbit coupling a gap in r²SCAN+rVV10 is usually too narrow, unless the bands are inverted, so it needn't be nearer the real one than the gap without."], "caution": "Some of these results are doubtful; see the notes after them.", "values": {"host_band_gap_eV": 0.83, "stable_charges": [0, -1], "transition_levels": [{"charges": "0/-1", "above_valence_band_eV": 0.0, "below_conduction_band_eV": 0.83, "kind": "shallow acceptor"}], "formation_energy_with_fermi_level_at_valence_band_top_eV": {"0": 0.93, "-1": 0.93}, "formation_energy_with_fermi_level_in_mid_gap_eV": 0.52, "growth_for_these_energies": {"favours_the_defect": "most", "chemical_potentials_from_elements_at_0_K_eV": {"Li": -0.28, "Ca": -1.12}, "in_equilibrium_with": ["the phases into which the crystal would decompose, in its place", "N₂ gas at 1000 K and 1 bar", "solid Ca₃BiN from the Materials Project", "solid Sr₃BiN from the Materials Project", "solid LiSrBi from the Materials Project", "solid LiCaN from the Materials Project"]}}, "structure": {"cell": {"a": 4.905, "c": 5.155}, "sites": [["Sr", "1a", 0, 0, 0], ["Ca", "2e", 0, 0.5, 0.5], ["Bi", "1c", 0.5, 0.5, 0], ["N", "1b", 0, 0, 0.5]], "relaxed_in": "r²SCAN+rVV10", "starting_structure": "a calculated one from the Alexandria database"}, "ground_state": {"method": "r²SCAN+rVV10", "program": "our DFT code", "energy_above_hull_meV_per_atom": 20, "magnetic_order": "none"}, "notes_on_the_results": {"notes": ["Charges from +1 to −1 were calculated, in a supercell of 50 atoms whose images lie 11.1 Å apart. There, at one mean-value k-point, away from Γ, VASP relaxed ten defect structures with PBEsol, and then, with r²SCAN+rVV10, the best at each charge that the defect held. A relaxation stops, often at its first step in the second functional, once it is predicted to gain under 4 meV more in the first or 8 meV in the second, and that gain is counted. One that runs out of steps may have up to 50 meV left. The size correction (after Kumagai and Oba) uses a static permittivity of 24 to 31 by axis, from our DFT code's perturbation theory with r²SCAN. That functional gives this crystal a direct gap of only 0.51 eV, so the permittivity is a rough one, from a coarse k-mesh that avoids the points of high symmetry.", "Aligned by the mean electrostatic potential, HSE06's valence-band top lies 0.32 eV below r²SCAN+rVV10's, and its conduction-band bottom 0.06 eV above r²SCAN+rVV10's, whose gap is 0.45 eV with the supercell's settings. These values leave out spin–orbit coupling, which narrows the ground state's gap by 0.30 eV. Unless it is said below, a deep level stays put while those edges move, so its depth changes by that edge's shift.", "The level (0/−1) is shallow: no deeper state of its hole was found by a search that began in PBEsol, and a hydrogen-like model with a calculated band mass of 0.22 free-electron masses binds it by under 0.01 eV.", "At a charge of −1, it has 2 N at 2.49 to 2.52 Å, where Ca had 2 N at 2.45 Å.", "These energies put the crystal 20 meV per atom above its competing phases of other formulas, which is within the functional's error, so it is taken as level with them, which narrows the chemical potentials' range or fixes them.", "With the Fermi level at the valence-band top, the formation energy is 4.26 eV at a charge of +1. By these runs that charge is never stable, and in a larger cell the defect may not keep it."]}, "run_times": {"this_property": ["Our DFT code, r²SCAN single point, 2 runs (5 atoms): 6 s (5×5×5 k-mesh) and 8 s (320 k-points) on 4 vCPUs (AMD EPYC).", "Our DFT code, r²SCAN single point with band energies, 2 runs (5 atoms, 192 k-points): 6 s (bands at 3 k-points) and 10 s (bands at 113 k-points) on 4 vCPUs (AMD EPYC).", "Our DFT code, HSE06 single point (5 atoms, 128 k-points): 16 s on 16 vCPUs (Intel Xeon).", "Our DFT code, r²SCAN single point with band energies (5 atoms, 216 k-points, bands at 4 k-points): 5 s on 4 vCPUs (Intel Xeon).", "Our DFT code, r²SCAN DFPT permittivity and Born charges with their ground state (5 atoms, 5×5×5 k-mesh): 3.0 min on 4 vCPUs (Intel Xeon).", "Our DFT code, r²SCAN DFPT Γ-point phonons with their ground state (5 atoms, 5×5×5 k-mesh): 9.0 min on 4 vCPUs (Intel Xeon).", "pydefect, finite-size charge corrections, 9 runs: 2 to 3 s each on 4 vCPUs, summing to 24 s.", "Its runs, timed or not, include those on the perfect crystal, and any on an element, but not those behind its hull of competing phases."]}}